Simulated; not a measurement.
{"formula": "CaNbRh", "space_group": "P4/nmm", "property": "optical response and colour of a metal", "method": {"name": "r²SCAN+rVV10", "program": "dft", "known_error": "In our tests on 21 metals, its reflectance near 633 nm missed the measured one by 4 percentage points in the median, but by 19 to 28 in copper, TiN and AuAl₂, and in an earlier test by 38 in VN."}, "notes": ["The spectrum is that of independent particles, without local fields or spin–orbit coupling. The free electrons' damping isn't calculated, but taken as 0.1 eV. The transitions between bands are smeared by 0.1 eV, and their lifetimes, which would smooth peaks and dips, are left out.", "A reflectance is a flat surface's at normal incidence, and the colour is that of its mirror reflection in daylight. They and ε are means over polarisations. The film is free-standing and has that mean ε, and the sunlight is AM1.5G. The sphere is far smaller than the wavelength, and a value for a range is a mean over photon energy. The dip is the lowest clear local minimum from 390 to 750 nm, and its place is only rough.", "Local fields would change ε most for light polarised perpendicular to its layers.", "The lowest plasmon is taken as the first energy at which ε₁ rises through zero with an ε₂ under 2, or under 5 if that zero is sharp. The strongest peak of energy loss can lie far higher. Over 8 eV ε₁ often grazes zero, so the plasmon can be many eV wide, and another zero could have counted. Its energy hasn't been tested against measurement."], "structure": {"origin_choice": 2, "cell": {"a": 3.21, "c": 12.331}, "sites": [["Ca", "2c", 0.25, 0.25, 0.1438], ["Nb", "2c", 0.25, 0.25, 0.4249], ["Rh", "2c", 0.25, 0.25, 0.6889]], "relaxed_in": "r²SCAN+rVV10", "starting_structure": "a calculated one from the Open Quantum Materials Database"}, "values": {"unscreened_plasma_energy_of_free_electrons_eV": 3.35, "least_unscreened_plasma_energy_over_polarisations_eV": 2.32, "polarisation_of_plasmon_and_onset": "across c", "lowest_plasmon_eV": 10.7, "interband_onset_eV": null, "reflectance_percent": {"450 nm": 53, "550 nm": 61, "633 nm": 59, "650 nm": 57}, "permittivity_at_633_nm": {"ε1": 1.3, "ε2": 29}, "dip_in_reflectance": {"wavelength_nm": 700, "reflectance_percent": 54}, "interband_ε2": {"0.5 eV": 52, "0.75 eV": 60, "1 eV": 29, "1.25 eV": 28, "1.5 eV": 26, "2 eV": 28, "3 eV": 12, "5 eV": 8.7}, "colour_CIELAB": {"L*": 82, "a*": -4, "b*": 6, "C*": 7}, "sunlight_absorbed_by_an_opaque_piece_percent": 42, "daylight_through_a_10_nm_film_percent": 19, "width_of_hyperbolic_range_eV": 0.0, "absorption_of_a_small_sphere_in_water_um2_per_um3": {"400 to 700 nm": 16, "700 to 1350 nm": 4.8}, "mean_interband_ε2_from_800_to_2500_nm": 38}, "ground_state": {"method": "r²SCAN+rVV10", "program": "dft", "energy_above_hull_meV_per_atom": 44, "magnetic_order": "none"}, "notes_on_the_results": {"notes": ["The free electrons' plasma energy is 3.35 eV (3.8 across c and 2.3 along c). The plasmon is given for light polarised across c, where the crystal conducts best. That polarisation's ε₁ first rises through zero at 0.53 eV, but with an ε₂ of 72 that is too damped to count as a plasmon. The lowest zero that is sharp, or has little loss, is the plasmon at 10.70 eV.", "Up to 8 eV, the mean ε₂ of the transitions between bands has local peaks of 59 at 0.7 eV and 13 at 3.7 eV. For light polarised across c, the ε₂ of the transitions between bands is already over 1 at 0.3 eV, the lowest energy that is looked at, so no onset is given. A clear window, in which it stays under 1 just above the plasmon, is looked for only where the plasmon lies under 5 eV.", "At 633 nm, depending on the polarisation, it reflects 57% across c and 61% along c, a contrast of 3 points by the unrounded values.", "The absorption of a small sphere of it in water has no strong, clear peak between 0.5 and 5 eV, but rises to 59 μm² per μm³ by 5 eV. The sphere's plasmon needs ε₁ near −3.5 and a small ε₂.", "From 3.09 eV to 4.00 eV, ε₁ is negative for one polarisation and positive for another, and that is the widest of several such stretches. But to count as hyperbolic it has to be larger in size than ε₂ in both, and no such range is 0.05 eV wide. Within that stretch it comes nearest at 3.24 eV, where ε is −3.0 + 11i across c and 2.3 + 7.8i along c."]}, "run_times": {"this_property": ["r²SCAN+rVV10 single point with independent-particle optics (6 atoms, 484 k-points, 242-point k-mesh for the optics, 108 bands, k·p interpolation between the k-points): 95 s on 4 vCPUs (Intel Xeon)."]}}